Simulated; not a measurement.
{"formula": "NaY2OsO6", "space_group": "P2_1/c", "property": "band gap", "method": {"name": "HSE06, without phonons or spin–orbit coupling", "program": "dft", "known_error": "In our one test on a magnet of a 4d or 5d metal HSE06's gap was about 2 eV wider than the measured one, and in 44 magnetic insulators of 3d metals it missed by 0.7 eV on average."}, "notes": ["Excitations within a partly filled d shell can absorb light far below this gap.", "Spin–orbit coupling, which is left out, may change this gap.", "Coordinates of k are in the reciprocal axes of the conventional cell.", "The remaining notes are on the crystal's structure and ground state.", "The magnetic orders were compared without spin–orbit coupling, which is strong on Os, and can change which is lowest.", "r²SCAN can choose the wrong magnetic order, or give one to a crystal that really has none."], "values": {"band_gap_eV": 2.74, "gap_type": "indirect", "valence_top_at": "zone-boundary point k = (0.5, 0.5, 0)", "conduction_bottom_at": "zone-boundary point k = (0, 0, 0.5)", "least_direct_gap_eV": 2.82, "least_direct_gap_at": "zone-boundary point k = (0, 0.5, 0.5)", "band_gap_with_spin_orbit_eV": null}, "structure": {"cell": {"a": 5.386, "b": 5.781, "c": 9.412, "beta": 123.14}, "sites": [["Na", "2a", 0, 0, 0], ["Y", "4e", 0.2159, 0.0712, 0.7414], ["Os", "2d", 0.5, 0, 0.5], ["O", "4e", 0.1468, 0.1736, 0.4448], ["O", "4e", 0.2523, 0.7179, 0.4146], ["O", "4e", 0.4128, 0.0705, 0.2723]], "relaxed_in": "r²SCAN", "starting_structure": "a calculated one from the Open Quantum Materials Database"}, "ground_state": {"method": "r²SCAN", "program": "dft", "energy_above_hull_meV_per_atom": 14, "band_gap_eV": 1.5, "band_gap_with_spin_orbit_eV": 1.32, "magnetic_order": "antiferromagnetic"}, "notes_on_the_results": {"notes": ["HSE06 with spin–orbit coupling isn't set up here for magnets. The change that the coupling makes in r²SCAN would leave a gap of 2.57 eV, but what it does to this partly filled shell there needn't hold in HSE06."]}, "run_times": {"this_property": ["HSE06 single point with band energies (20 atoms, 36 k-points, bands at 5 k-points, spin-polarised): 5.8 min on 16 vCPUs (Intel Xeon)."]}}